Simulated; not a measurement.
{"material": "amorphous Al₅₅Si₃₈Y₇ oxynitride with 18% N", "family": "amorphous high-κ oxides", "design": {"base": "Al", "second": "Y", "second_percent": 7, "third": "Si", "third_percent": 38, "fourth": null, "fourth_percent": 0, "nitrogen": 18}, "nominal_atomic_percent": {"Al": 21.56, "N": 10.94, "O": 49.85, "Si": 14.9, "Y": 2.74}, "method": "One cell of this glass, which learned potentials quenched from the melt and DFT then relaxed. One cell's values scatter about the glass's. Springs kept the hot anions from pairing. So fast a quench leaves more disorder than a real glass has, and the composition may really crystallise or unmix. VASP then calculated the cells in r²SCAN+rVV10 at one k-point, without spin. A cell counts as relaxed if no force is over 0.15 eV/Å. A learned potential proposes how the ions follow a strain or a field, and directions in which it slides are pinned. That can leave one cell's modulus a fifth too high. The moduli are Voigt's averages, an upper bound. Neighbours are counted within 1.32 times the cation's usual distance to its three nearest anions, and their means are over the cations. The mean bond length averages each kind of bond's median. The formation energy is from the elements' crystals and molecules, whose runs had their own cutoff and k-meshes, with no correction. The electrons' responses are plain r²SCAN's. The spectrum is of independent electrons on a finer mesh, with the empty bands raised by HSE06's shift. Tauc's line is fitted where α is 30,000 to 200,000 per cm, and no gap is given where it ends well below the cells' lowest transitions. The index is at 633 nm, from ε∞ in a finite field, with that spectrum's dispersion.", "check_against_measurements": {"summary": "Against measurements on dense films and bulk glasses of oxides and oxynitrides, this method's mean error, and its root-mean-square error in a change, were: density 1% low and 5% (45 cases); Young's modulus 18% low and 21% (29 cases); index 1% high and 3% (34 cases); dielectric constant κ 3% low and 37% (76 cases); Tauc gap 13% low and 23% (31 cases, and 1 with no value). Over amorphous materials of all sorts, they were 1% high and 2% for 50 bond lengths, and 1% high and 13% for 53 coordination numbers. No formation energy or thermal conductivity was compared.", "properties": {"density": {"bar": "met", "least_change_taken_as_resolved": "12%"}, "Young's modulus": {"bar": "missed, with an error in a change of 21% (23% among films), against a bar of 11% and 64% for predicting no change", "least_change_taken_as_resolved": "26%"}, "refractive index": {"bar": "missed, with an error in a change of 4.1% among films, against a bar of 3.5% and 19% for predicting no change", "least_change_taken_as_resolved": "7%"}, "dielectric constant κ": {"bar": "missed, with an error in a change of 37% (45% among films), against a bar of 15% and 90% for predicting no change", "least_change_taken_as_resolved": "57%"}, "Tauc gap": {"bar": "missed, with an error in a change of 23%, against a bar of 9% and 39% for predicting no change", "least_change_taken_as_resolved": "26%"}, "mean bond length": {"bar": "missed, with an error in a change of 2.7% among films, against a bar of 2% and 22% for predicting no change", "least_change_taken_as_resolved": "4%"}, "mean coordination number": {"bar": "missed, with an error in a change of 13% (15% among films), against a bar of 10% and 69% for predicting no change", "least_change_taken_as_resolved": "17%"}}}, "atoms_in_the_cell": {"Al": 22, "N": 11, "O": 51, "Si": 15, "Y": 3}, "density_g_per_cm3": 3.1, "youngs_modulus_gpa": 149.805, "mean_coordination": 4.35, "mean_bond_length_angstrom": 1.809, "formation_energy_ev_per_atom": -2.796, "static_dielectric_constant": 8.338, "refractive_index": 1.72, "tauc_gap_ev": 5.337, "bulk_modulus_gpa": 107.532, "shear_modulus_gpa": 59.08, "electronic_dielectric_constant": 2.906, "hse06_gap_between_levels_at_gamma_ev": 4.563, "failures": [], "structure_from_the_learned_potential": {"cubic_cell_side_angstrom": 10.658, "positions_angstrom": {"Al": [[10.101, 2.541, 1.935], [8.364, 7.548, 3.659], [6.172, 1.683, 2.889], [4.569, 9.811, 3.926], [8.514, 10.652, 10.216], [7.256, 0.306, 5.716], [3.256, 5.895, 5.74], [2.13, 10.652, 5.656], [9.453, 7.978, 8.863], [7.591, 9.563, 8.029], [7.164, 5.266, 1.341], [2.692, 9.344, 8.636], [4.658, 4.699, 2.881], [1.202, 3.866, 4.146], [2.126, 3.167, 0.984], [9.693, 5.732, 0.633], [9.868, 8.861, 5.937], [10.162, 1.046, 4.687], [4.836, 7.386, 1.472], [4.509, 4.784, 8.357], [4.493, 9.151, 6.727], [1.232, 9.515, 3.466]], "N": [[1.618, 6.836, 5.809], [4.586, 9.286, 8.517], [8.345, 1.695, 9.601], [10.324, 3.179, 8.531], [0.021, 1.617, 0.398], [4.665, 5.545, 4.494], [1.639, 10.046, 9.904], [0.4, 10.137, 5.094], [8.577, 5.952, 2.481], [2.687, 1.428, 0.953], [5.703, 7.712, 10.567]], "O": [[3.061, 7.088, 1.411], [5.998, 5.702, 8.57], [10.479, 5.118, 4.352], [4.927, 8.176, 3.176], [1.912, 5.674, 3.574], [9.807, 0.884, 2.946], [3.359, 5.743, 7.485], [5.47, 9.988, 5.454], [4.466, 7.658, 5.768], [2.833, 9.907, 4.164], [0.767, 5.917, 1.231], [8.184, 9.384, 6.301], [4.384, 4.058, 9.975], [6.871, 10.0, 9.749], [8.104, 4.597, 5.067], [5.606, 5.862, 1.932], [4.528, 9.984, 0.519], [5.781, 2.157, 9.17], [10.418, 7.831, 7.378], [8.952, 3.319, 3.003], [2.205, 3.162, 7.852], [9.762, 7.449, 4.81], [3.18, 4.487, 1.832], [5.61, 3.324, 3.202], [6.911, 0.51, 7.492], [6.549, 1.527, 4.632], [0.903, 7.833, 3.189], [1.166, 10.036, 1.786], [6.756, 3.781, 0.591], [1.652, 4.047, 10.225], [6.925, 7.213, 4.542], [9.201, 9.72, 8.853], [9.574, 3.886, 0.466], [5.225, 1.949, 0.985], [0.715, 5.451, 8.042], [4.739, 0.483, 2.79], [8.388, 9.286, 3.382], [0.329, 2.566, 5.01], [7.828, 6.058, 10.563], [7.4, 0.781, 2.039], [2.538, 4.056, 5.356], [4.563, 3.473, 6.942], [1.945, 7.704, 8.72], [10.069, 7.176, 10.246], [2.74, 9.615, 6.873], [7.675, 7.728, 8.554], [2.926, 1.517, 5.885], [8.836, 1.261, 5.76], [9.127, 9.834, 0.95], [7.391, 3.048, 7.289], [1.031, 3.235, 2.467]], "Si": [[5.407, 9.281, 9.957], [5.554, 3.079, 10.48], [1.326, 0.475, 0.477], [2.173, 5.825, 1.975], [1.114, 3.997, 8.718], [1.257, 6.883, 7.48], [7.161, 1.89, 8.402], [4.169, 0.746, 1.231], [6.72, 6.745, 9.536], [3.046, 2.981, 6.511], [9.734, 2.606, 9.972], [8.65, 10.484, 2.339], [5.35, 7.097, 4.503], [8.95, 4.752, 3.692], [0.659, 6.717, 4.411]], "Y": [[6.163, 3.601, 5.398], [1.187, 8.187, 0.407], [9.425, 3.284, 6.514]]}}, "structure_relaxed_by_dft": {"cubic_cell_side_angstrom": 10.645, "positions_angstrom": {"Al": [[10.095, 2.544, 1.933], [8.353, 7.529, 3.655], [6.169, 1.684, 2.867], [4.56, 9.807, 3.929], [8.505, 10.635, 10.203], [7.243, 0.307, 5.709], [3.26, 5.899, 5.742], [2.12, 10.636, 5.647], [9.44, 7.968, 8.845], [7.574, 9.548, 8.016], [7.154, 5.259, 1.348], [2.684, 9.331, 8.629], [4.659, 4.695, 2.874], [1.211, 3.863, 4.14], [2.136, 3.173, 0.983], [9.68, 5.726, 0.627], [9.849, 8.852, 5.919], [10.146, 1.054, 4.688], [4.834, 7.397, 1.479], [4.507, 4.767, 8.348], [4.481, 9.139, 6.722], [1.224, 9.503, 3.457]], "N": [[1.619, 6.832, 5.797], [4.579, 9.269, 8.513], [8.324, 1.691, 9.6], [10.292, 3.188, 8.531], [0.016, 1.617, 0.4], [4.654, 5.538, 4.491], [1.635, 10.039, 9.892], [0.392, 10.122, 5.086], [8.568, 5.951, 2.476], [2.688, 1.432, 0.948], [5.713, 7.702, 10.56]], "O": [[3.062, 7.089, 1.409], [6.0, 5.676, 8.564], [10.467, 5.111, 4.327], [4.921, 8.176, 3.179], [1.912, 5.671, 3.569], [9.802, 0.887, 2.946], [3.359, 5.726, 7.482], [5.461, 9.979, 5.456], [4.457, 7.642, 5.773], [2.823, 9.889, 4.155], [0.758, 5.907, 1.235], [8.173, 9.38, 6.291], [4.363, 4.049, 9.969], [6.864, 9.986, 9.741], [8.081, 4.602, 5.054], [5.603, 5.867, 1.934], [4.524, 9.952, 0.54], [5.761, 2.154, 9.153], [10.399, 7.823, 7.36], [8.938, 3.309, 3.003], [2.183, 3.135, 7.842], [9.751, 7.43, 4.804], [3.183, 4.485, 1.828], [5.626, 3.328, 3.189], [6.904, 0.512, 7.482], [6.541, 1.515, 4.612], [0.881, 7.824, 3.165], [1.174, 10.034, 1.786], [6.747, 3.781, 0.584], [1.651, 4.048, 10.212], [6.918, 7.211, 4.548], [9.184, 9.707, 8.836], [9.567, 3.889, 0.48], [5.234, 1.936, 0.989], [0.709, 5.438, 8.015], [4.736, 0.487, 2.793], [8.391, 9.265, 3.375], [0.336, 2.566, 5.006], [7.828, 6.042, 10.553], [7.399, 0.768, 2.029], [2.538, 4.055, 5.353], [4.555, 3.461, 6.942], [1.935, 7.692, 8.709], [10.055, 7.163, 10.226], [2.729, 9.606, 6.869], [7.659, 7.715, 8.536], [2.931, 1.51, 5.862], [8.817, 1.271, 5.752], [9.137, 9.813, 0.943], [7.392, 3.055, 7.282], [1.041, 3.229, 2.464]], "Si": [[5.402, 9.264, 9.949], [5.542, 3.073, 10.468], [1.322, 0.483, 0.475], [2.172, 5.824, 1.969], [1.103, 3.99, 8.707], [1.249, 6.876, 7.463], [7.151, 1.891, 8.394], [4.163, 0.74, 1.235], [6.716, 6.731, 9.529], [3.037, 2.971, 6.504], [9.708, 2.606, 9.968], [8.657, 10.467, 2.335], [5.343, 7.087, 4.502], [8.933, 4.75, 3.681], [0.66, 6.706, 4.398]], "Y": [[6.155, 3.583, 5.393], [1.177, 8.179, 0.414], [9.419, 3.31, 6.51]]}}, "run_times": ["melt and quench on the learned potential PET-MAD-S 1.6 (with VASP's single points, to correct its pressure), 6 runs (97 to 102 atoms): 7,476 to 8,159 s each on 4 vCPUs (AMD EPYC).", "r²SCAN+rVV10 relaxation in VASP, 6 runs (97 to 102 atoms): 246 to 448 s each on 16 vCPUs (AMD EPYC, Intel Xeon).", "r²SCAN response to a field in VASP, 4 runs (97 to 102 atoms): 852 to 1,801 s each on 16 vCPUs (AMD EPYC).", "r²SCAN+rVV10 force constants in VASP, 4 runs (97 to 102 atoms): 430 to 929 s each on 16 vCPUs (AMD EPYC, Intel Xeon).", "r²SCAN+rVV10 elastic constants in VASP, 6 runs (97 to 102 atoms): 542 to 1,131 s each on 16 vCPUs (AMD EPYC, Intel Xeon).", "HSE06 levels in VASP, 4 runs (97 to 102 atoms): 117 to 189 s each on 16 vCPUs (AMD EPYC, Intel Xeon).", "r²SCAN optical spectrum in VASP, 4 runs (97 to 102 atoms): 372 to 822 s each on 16 vCPUs (AMD EPYC, Intel Xeon)."]}